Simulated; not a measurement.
{"formula": "Cs2MnFe(CN)6", "space_group": "Fm-3m", "property": "lattice thermal conductivity", "of": {"temperature_K": 300}, "method": {"name": "harmonic phonons by finite displacements in r²SCAN", "program": "Our DFT code for the forces and phonopy 4.13 for the interpolation, with our own scripts for the force constants and sums", "known_error": "In our tests of r²SCAN, 11 of 136 crystals with a measured structure had an imaginary mode, and in 7 crystals whose lowest mode was at 20i to 73i cm⁻¹, VASP's lay within 9 cm⁻¹ of it."}, "notes": ["The remaining notes are on the crystal's structure and ground state.", "r²SCAN can choose the wrong magnetic order, or give one to a crystal that really has none."], "caution": "Some of these results are doubtful; see the notes after them.", "structure": {"cell": {"a": 10.488}, "sites": [["Cs", "8c", 0.25, 0.25, 0.25], ["Mn", "4a", 0, 0, 0], ["Fe", "4b", 0.5, 0.5, 0.5], ["C", "24e", 0.3211, 0, 0], ["N", "24e", 0.2096, 0, 0]], "relaxed_in": "r²SCAN", "starting_structure": "a calculated one from the Materials Project"}, "values": {"conductivity_W_per_m_K": null}, "ground_state": {"method": "r²SCAN", "program": "our DFT code", "energy_above_hull_meV_per_atom": 0, "magnetic_order": "ferromagnetic"}, "notes_on_the_results": {"notes": ["No conductivity was calculated, since the Boltzmann equation needs every phonon to be real.", "There are imaginary modes at 2 of the 3 wavevectors that were calculated. The lowest calculated mode is 36i cm⁻¹ at Γ. It has 77% of its kinetic energy on N and 23% on C. N moves furthest. So the crystal would distort at 0 K, unless zero-point motion prevents it. Heat can make such a structure stable, which harmonic phonons can't show.", "The remaining notes are on the crystal's structure and ground state.", "The spins lie 7.4 Å or more apart and hardly couple, so they would be paramagnetic at all but the lowest temperatures.", "Without a U, the gap in r²SCAN of a compound with moments on an open d shell can be several times too narrow."]}, "run_times": {"this_property": ["Our DFT code, r²SCAN single point (16 atoms, 4×4×4 k-mesh, spin-polarised): 17 s on 4 vCPUs (AMD EPYC).", "Our DFT code, r²SCAN single point, 18 runs (spin-polarised): from 15 s (16 atoms, 4×4×4 k-mesh) to 39 s (32 atoms, 32 k-points) on 16 vCPUs, summing to 8.3 min.", "Our DFT code, PBEsol+U single point, 2 runs (16 atoms, spin-polarised): 7 s (3×3×3 k-mesh) and 12 s (5×5×5 k-mesh) on 4 vCPUs (AMD EPYC).", "Our DFT code, PBEsol+U relaxation (16 atoms, 3×3×3 k-mesh, spin-polarised, 5 steps): 14 s on 4 vCPUs (AMD EPYC).", "Our DFT code, PBEsol+U single point with band energies, 2 runs (16 atoms, 5×5×5 k-mesh, spin-polarised): 13 s (bands at 8 k-points) and 19 s (bands at 22 k-points) on 4 vCPUs (AMD EPYC).", "Our DFT code, PBEsol+U DFPT permittivity and Born charges with their ground state (16 atoms, 3×3×3 k-mesh, further k-points of its own for the field's response, spin-polarised): 19 s on 16 vCPUs (AMD EPYC).", "phonopy, phonon spectrum and thermal properties from given force constants (16 atoms): 3 s on 4 vCPUs (AMD EPYC).", "phonopy, phonon density of states from given force constants (16 atoms): 2 s on 4 vCPUs (AMD EPYC).", "Together these used 2.4 vCPU-hours."]}}